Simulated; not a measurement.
{"formula": "C6H7N3", "space_group": "P2_1/c", "property": "refractive index and optical absorption", "method": {"name": "r²SCAN+rVV10 by independent particles, moved to HSE06's gap, without excitons, local fields, phonons or spin–orbit coupling", "program": "dft", "known_error": "In our tests on three crystals of molecules or rare-gas atoms the refractive index was 6 to 9% too high, partly because their relaxed cells are denser than the measured ones."}, "notes": ["Local fields, which are strong in a molecule or a molecular ion, would lower the index most along its bonds, and can halve the birefringence.", "The onsets rest on HSE06's gap, which is too narrow in such crystals, and leave out excitons, which lower a real edge and so take back much of that error, or reverse it. In our two tests, that gap lay 0.3 and 0.4 eV above the measured edge of absorption.", "Coordinates of k are in the reciprocal axes of the conventional cell.", "The remaining notes are on the crystal's structure and ground state.", "In a crystal of molecules, the gap in r²SCAN+rVV10 was typically 35 to 45% narrower than by G₀W₀ in our tests."], "structure": {"cell": {"a": 3.814, "b": 15.291, "c": 10.613, "beta": 95.24}, "sites": [["C", "4e", 0.048, 0.1999, 0.3662], ["C", "4e", 0.1431, 0.1063, 0.8696], ["C", "4e", 0.1087, 0.5353, 0.829], ["C", "4e", 0.1471, 0.7268, 0.2463], ["C", "4e", 0.1765, 0.6897, 0.7999], ["C", "4e", 0.324, 0.6585, 0.3151], ["H", "4e", 0.0356, 0.6133, 0.5562], ["H", "4e", 0.1424, 0.009, 0.6465], ["H", "4e", 0.263, 0.0418, 0.8778], ["H", "4e", 0.2341, 0.0135, 0.2729], ["H", "4e", 0.3478, 0.1559, 0.8834], ["H", "4e", 0.2735, 0.55, 0.9156], ["H", "4e", 0.3304, 0.6857, 0.8908], ["N", "4e", 0.0485, 0.6151, 0.7551], ["N", "4e", 0.206, 0.1709, 0.4554], ["N", "4e", 0.4715, 0.6017, 0.3698]], "relaxed_in": "r²SCAN+rVV10", "starting_structure": "a measured one from the Crystallography Open Database"}, "values": {"refractive_index_at_long_wavelengths": 1.74, "electronic_permittivity": 3.02, "refractive_index_at_589_nm": 1.79, "refractive_index_at_589_nm_by_polarisation": {"at 31° from a": 1.51, "at 37° from c": 1.83, "along b": 1.99}, "birefringence_at_long_wavelengths": 0.406, "birefringence_at_589_nm": 0.477, "abbe_number": 20, "onset_of_direct_absorption_at_1_per_μm_eV": 4.33, "onset_above_band_gap_eV": 0.11, "onset_of_direct_absorption_at_10_per_μm_eV": 4.47, "direct_absorption_at_589_nm_per_μm": 0, "efficiency_of_an_ideal_solar_cell_0.5_μm_thick_by_direct_absorption_percent": 0.0}, "ground_state": {"method": "r²SCAN+rVV10", "program": "dft", "energy_above_hull_meV_per_atom": 278, "magnetic_order": "none"}, "notes_on_the_results": {"notes": ["Every transition is moved up by 0.83 eV, which makes the least direct gap 4.23 eV, as in HSE06. That is also its band gap, to within 0.02 eV.", "The transition across r²SCAN+rVV10's least direct gap, at the zone-boundary point k = (0.5, 0, 0), is weak: its Kane energy 2|p|²/m is 0.09 eV, as a mean over polarisations. That is summed over the 2 transitions within about 0.03 eV of the lowest. The first transition at that point whose mean Kane energy is 1 eV or more lies 0.22 eV higher.", "Some polarisation reaches 1 per μm at 4.26 eV, and at 4.45 eV all of them do, a spread of 0.19 eV. The first polarisation lies at 5° from c and the last perpendicular to the bc plane, 86° apart.", "Up to 11 eV, the mean ε₂, smoothed by 0.1 eV, has peaks of 6.7 at 4.7 eV, 2.4 at 6.3 eV, 4.0 at 8.2 eV and 2.4 at 9.7 eV.", "The remaining notes are on the crystal's structure and ground state.", "Its volume ends 9% smaller than in the measured structure from which it began. The calculation leaves out thermal and zero-point expansion."]}, "run_times": {"this_property": ["HSE06 single point with band energies (64 atoms, 10 k-points, bands at 7 k-points): 27 s on 16 vCPUs (AMD EPYC).", "r²SCAN+rVV10 single point with independent-particle optics (64 atoms, 28 k-points, 14-point k-mesh for the optics, 244 bands, k·p interpolation between the k-points): 87 s on 16 vCPUs (Intel Xeon).", "r²SCAN+rVV10 single point with independent-particle optics (64 atoms, 28 k-points, 1 k-point for the optics, 89 empty bands): 23 s on 16 vCPUs (AMD EPYC).", "Together these used 37 vCPU-minutes."]}}